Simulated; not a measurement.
{"formula": "AgZnAlF6", "space_group": "P-31c", "property": "refractive index and optical absorption", "method": {"name": "r²SCAN by independent particles, moved to HSE06's gap, without excitons, local fields, phonons or spin–orbit coupling", "program": "dft", "known_error": "In our tests on 54 crystals with direct gaps over 1.2 eV, it missed the refractive index measured below the gap by 3% on average, while Abbe numbers were about a quarter too high, and absorption near the edge was often only half the measured."}, "notes": ["The onsets rest on HSE06's gap, which is too narrow in such halides, and leave out excitons, which lower a real edge and so take back part of that error. In our tests on five, that gap lay from 1.5 eV under the measured edge of absorption to 0.3 above it.", "The remaining notes are on the crystal's structure and ground state.", "r²SCAN puts Cu's and Ag's filled d levels too high, so such a compound's gap is typically 1 to 2 eV too narrow, and can close."], "caution": "Some of these results are doubtful; see the notes after them.", "values": {"refractive_index_at_long_wavelengths": 1.46, "electronic_permittivity": 2.14, "refractive_index_at_589_nm": 1.47, "refractive_index_at_589_nm_by_polarisation": {"across c": 1.48, "along c": 1.47}, "birefringence_at_long_wavelengths": 0.011, "birefringence_at_589_nm": 0.011, "abbe_number": 82, "onset_of_direct_absorption_at_1_per_μm_eV": 5.41, "onset_above_band_gap_eV": 0.76, "onset_of_direct_absorption_at_10_per_μm_eV": 8.1, "direct_absorption_at_589_nm_per_μm": 0, "efficiency_of_an_ideal_solar_cell_0.5_μm_thick_by_direct_absorption_percent": 0.0}, "structure": {"cell": {"a": 5.159, "c": 10.248}, "sites": [["Ag", "2b", 0, 0, 0], ["Zn", "2c", "1/3", "2/3", 0.25], ["Al", "2d", "2/3", "1/3", 0.25], ["F", "12i", 0.0313, 0.3894, 0.6501]], "relaxed_in": "r²SCAN", "starting_structure": "a calculated one from the Alexandria database"}, "ground_state": {"method": "r²SCAN", "program": "dft", "energy_above_hull_meV_per_atom": 32, "magnetic_order": "none"}, "notes_on_the_results": {"notes": ["Every transition is moved up by 1.61 eV, which makes the least direct gap 4.65 eV, as in HSE06. That is also its band gap.", "The transition across r²SCAN's least direct gap, at Γ, is forbidden or nearly so: its Kane energy 2|p|²/m is under 0.01 eV. No transition at that point up to 3.0 eV higher has a mean Kane energy of 1 eV.", "Direct absorption that is under 1 per μm, but can still matter in a thick piece, begins at the least direct gap of 4.65 eV.", "Some polarisation reaches 1 per μm at 5.36 eV, and at 5.45 eV all of them do, a spread of 0.09 eV. By axis, it is first reached at 5.45 eV across c and 5.36 eV along c.", "Spin–orbit coupling, which is left out, narrows the band gap by 0.08 eV, and may move the onsets by as much."]}, "run_times": {"this_property": ["HSE06 single point with band energies (18 atoms, 32 k-points, bands at 2 k-points): 23 s on 16 vCPUs (AMD EPYC).", "r²SCAN single point with independent-particle optics, 2 runs (18 atoms, 75 k-points): 15 s (1 k-point for the optics, 28 empty bands) and 4.0 min (52 empty bands) on 4 vCPUs (AMD EPYC).", "Together these used 23 vCPU-minutes."]}}